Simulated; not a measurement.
{"material": "Pd₂Sn with Cu on 8 of 16 Pd sites", "family": "alloyed compounds of solder joints and wire bonds", "design": {"compound": "Pd2Sn", "pad_additive": "Cu", "pad_percent": 50, "solder_additive": "none", "solder_percent": 10}, "formula": "PdCuSn", "started_from": "a structure of the plain compound from a list of calculated crystals, which a learned potential may have relaxed", "space_group_of_that_start": "Pnma", "method": "r²SCAN, at 0 K, with the cell and atoms relaxed and without spin–orbit coupling", "check_against_measurements": {"summary": "For plain compounds the change of volume passed its check against diffraction, where differences between two missed by 1.6 percentage points (root mean square, 106 crystals), or 2.1 for those of Fe and Co (19). So did an additive's effect on it in alloys without Fe or Co, missing by 0.8 in 10 series. The heat was compared with calorimetry on 52 crystals, and on 11 additions, whose effects it missed by 3.7 kJ for each mole of atoms, against a bar of 2.5, and the energy above rivals is unchecked.", "properties": {"change of volume": {"bar": "missed, with an error in an additive's effect of 1.01 percentage points in alloys with Fe or Co, the only ones that missed, against a bar of 1 and 1.7 for predicting no change", "least_change_taken_as_resolved": "2.2 percentage points"}, "heat of reaction": {"bar": "missed, with an error in a change of 11 kJ for each mole of atoms, against a bar of 8 and 27 for predicting no change", "least_change_taken_as_resolved": "11.1 kJ/mol of atoms"}}}, "warnings": "The compound is in the lowest of the ordered structures that were tried, which isn't always the one that is known, and it may form only when hot or under pressure. Most measured compounds of Cu, Ni, Fe and Co give out more heat than is calculated, so a positive heat needn't mean that one doesn't form. The rivals are the elements and a list of binary compounds, calculated in the same way, with no solid solutions or ternary compounds. Phonons aren't tested.", "volume_change_on_forming_from_the_solid_elements_percent": -10.6, "heat_of_formation_kJ_per_mole_of_atoms": -25.54, "energy_above_its_rivals_kJ_per_mole_of_atoms": 11.44, "rivals_lowest_mixture_by_shares_of_the_atoms": {"Cu": 0.333, "PdSn": 0.667}, "largest_move_of_an_atom_on_relaxing_angstrom": 0.59, "largest_strain_of_the_cells_shape_percent": 9.2, "passes_the_test_of_stability": false, "test_of_stability": "On relaxing, no atom moves by over 0.6 Å and the cell's shape strains by at most 12%. The crystal also lies at most 5 kJ for each mole of atoms above its rivals, or, if the compound without additives already lies above its own rivals, at most 5 kJ more than that.", "volume_cubic_angstrom_per_atom": 16.07, "density_g_per_cm3": 9.943, "structure_before_relaxing": {"cell_angstrom": [[5.5884, 0.0, 0.0], [0.0, 4.2793, 0.0], [0.0, 0.0, 8.0784]], "symbols": ["Sn", "Sn", "Sn", "Sn", "Cu", "Cu", "Pd", "Pd", "Cu", "Cu", "Pd", "Pd"], "fractional_positions": [[0.2979, 0.25, 0.38352], [0.7021, 0.75, 0.61648], [0.7979, 0.25, 0.11648], [0.2021, 0.75, 0.88352], [0.94593, 0.25, 0.79409], [0.05407, 0.75, 0.20591], [0.44593, 0.25, 0.70591], [0.55407, 0.75, 0.29409], [0.83023, 0.25, 0.44464], [0.16977, 0.75, 0.55536], [0.33023, 0.25, 0.05536], [0.66977, 0.75, 0.94464]]}, "structure_after_relaxing": {"cell_angstrom": [[5.3062, -0.0, -0.427], [-0.0, 4.2994, -0.0], [-0.5926, -0.0, 8.5005]], "symbols": ["Sn", "Sn", "Sn", "Sn", "Cu", "Cu", "Pd", "Pd", "Cu", "Cu", "Pd", "Pd"], "fractional_positions": [[0.34982, 0.25, 0.3722], [0.65018, 0.75, 0.6278], [0.82207, 0.25, 0.14054], [0.17793, 0.75, 0.85946], [0.86228, 0.25, 0.79815], [0.13772, 0.75, 0.20185], [0.33339, 0.25, 0.69358], [0.66661, 0.75, 0.30642], [0.87743, 0.25, 0.48865], [0.12257, 0.75, 0.51135], [0.3065, 0.25, 0.04353], [0.6935, 0.75, 0.95647]]}, "additives_sites": "One ordered arrangement, the lowest that the learned potential PET-MAD found on relaxing candidates. It also gave the starting volume.", "unused_percentage": "Where the design's additive is \"none\", nothing is added, and the percentage beside it has no effect.", "run_times": ["search of arrangements with the learned potential PET-MAD (24 atoms): 125 s on 16 vCPUs (Intel Xeon).", "r²SCAN relaxation of the cell, 2 runs (12 atoms): 116 to 1,026 s each on 16 vCPUs (AMD EPYC).", "r²SCAN bands in the DFT code (12 atoms): 39 s on 16 vCPUs (Intel Xeon)."]}